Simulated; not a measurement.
{"formula": "Rb2Pu2Br7", "space_group": "Cmmm", "property": "magnetic ground state among collinear orders", "method": {"name": "r²SCAN+rVV10", "program": "dft", "known_error": "On compounds of Ce, Yb and the actinides in our tests, it told rightly whether a magnet has a net moment or is an antiferromagnet in 29 of 41, and gave moments to 30 of 43 that have no magnetic order."}, "notes": ["The moments are spins alone, and a site's is that within a sphere whose radius is about 0.4 of its atom's shortest bond.", "The values with spin–orbit coupling rest on a further run, with no atom moved and the spins started along c. All the others leave it out. A small change in an actinide's spin doesn't show that the coupling matters little.", "The polarisation is averaged over about 0.1 eV.", "A partly filled 5f shell has several states in r²SCAN, and a calculation can end in one that is up to 0.1 eV per atom above the lowest, with another gap and another ranking of the magnetic orders. In our tests, r²SCAN's volumes for metals with moments on plutonium ran from 6% too small to 10% too large. In our tests, r²SCAN put plutonium's dihalides, Pu₂Cl₅ and Pu₂Br₅ 50 to 150 meV per atom below mixtures of the metal and the trihalide. That is doubtful, since a study of the phase diagram of Pu and PuCl₃ found no lower chloride (Los Alamos report LADC-5728).", "The moments on plutonium are the spins alone, without the orbital moment, which opposes the spin and is usually as large or larger. The real moments on plutonium, and their order, may be quite different, and in many such metals they vanish. With five 5f electrons plutonium's real moment is about 1 μB at most, and with six it is zero, so a larger spin here doesn't mean a larger real moment.", "Without a U, r²SCAN+rVV10 can turn an insulating oxide or halide with moments into a metal.", "r²SCAN+rVV10 can give a metal moments that are too large, or that the real one lacks, and can choose the wrong order."], "caution": "Some of these results are doubtful; see the notes after them.", "structure": {"cell": {"a": 9.35, "b": 11.123, "c": 7.647}, "sites": [["Rb", "4g", 0.2788, 0, 0], ["Pu", "4j", 0, 0.2187, 0.5], ["Br", "2c", 0.5, 0, 0.5], ["Br", "4k", 0, 0, 0.2697], ["Br", "8m", 0.25, 0.25, 0.2562]], "relaxed_in": "r²SCAN+rVV10", "starting_structure": "a calculated one from the Alexandria database"}, "values": {"magnetic_order": "ferromagnetic", "kind_of_order_is_decided_in_this_method": false, "net_moment_μB_per_formula_unit": 11.0, "magnetisation_T": 0.32, "site_moments_μB": {"Pu": 5.24}, "spin_polarisation_at_fermi_level_percent": 100, "whole_band_gap_of_the_insulating_spin_eV": 4.34, "with_spin_orbit": {"sizes_of_spin_moments_μB": {"Pu": 5.08}, "net_spin_moment_μB_per_formula_unit": 10.73}, "without_it_on_the_same_k_points": {"sizes_of_spin_moments_μB": {"Pu": 5.24}, "net_spin_moment_μB_per_formula_unit": 11.0}, "list_of_orders": [{"order": "parallel spins", "energy_meV_per_magnetic_atom": 0}, {"order": "spins opposed in none of the Pu–Pu pairs at 4.73 Å, none at 4.87 Å, none at 6.26 Å and all at 7.65 Å", "energy_meV_per_magnetic_atom": 0.1}, {"order": "spins opposed in none of the Pu–Pu pairs at 4.73 Å, all at 4.87 Å, all at 6.26 Å and none at 7.65 Å", "energy_meV_per_magnetic_atom": 5.1}, {"order": "spins opposed in none of the Pu–Pu pairs at 4.73 Å, all at 4.87 Å, all at 6.26 Å and all at 7.65 Å", "energy_meV_per_magnetic_atom": 5.2}]}, "ground_state": {"method": "r²SCAN+rVV10", "program": "dft", "energy_above_hull_meV_per_atom": 33}, "notes_on_the_results": {"notes": ["By their coarse meshes of k-points, the list's energies can be several meV off.", "The magnetic order is undecided, since the lowest states are too close to rank with confidence. One of them has opposed spins and no net moment, and the values are for another. The pairs that Br bridges at over 140° are Pu–Br–Pu at 6.26 Å (180°).", "This is the lowest state found from 12 collinear starts. The list's distances and energies, per Pu, are from rougher runs with fewer k-points, on the structure relaxed from parallel spins. With the full k-points, and relaxed only where that promised a gain, the best other state lies 0.1 meV per Pu higher. The list leaves out further states, from +9.0 up.", "It is a half-metal, with its gap in the minority spin. DFT can miss strong correlation in the 5f bands of plutonium, so the real states at the Fermi level may be quite different."]}}